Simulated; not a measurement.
{"formula": "ZrNbMn", "space_group": "Imma", "property": "magnetic moments under pressure", "method": {"name": "r²SCAN, from cells of slightly less and more volume with the shape and atoms relaxed, at 0 K", "program": "dft", "known_error": "In our tests of r²SCAN on three strongly magnetic metals, the net moment's fall with pressure was within 12% of the measured one in two of them, but three times too small in YFe₂, and in 29 crystals whose d ln m/d ln V was 1 or more, another meta-GGA found no magnetic order in half, and typically differed by a factor of two in the rest."}, "notes": ["r²SCAN can give V, Cr or Mn moments that are too large, or that the real metal lacks, and may then make it far too soft. In one test, on ten metals in which a third or more of the atoms were of those elements and had at least 1 μB, three bulk moduli were 24 to 43% below the measured ones, and the rest within 18%.", "The remaining notes are on the crystal's structure and ground state.", "r²SCAN can give a metal moments that are too large, or that the real one lacks, and can choose the wrong order.", "r²SCAN's large moments on Mn made several metals' volumes over 5% too large in our tests."], "caution": "The crystal's structure or ground state is in some doubt; see the notes after the results.", "structure": {"cell": {"a": 5.295, "b": 5.357, "c": 7.743}, "sites": [["Zr", "4e", 0, 0.25, 0.6232], ["Nb", "4a", 0, 0, 0], ["Mn", "4c", 0.25, 0.25, 0.25]], "relaxed_in": "r²SCAN", "starting_structure": "a calculated one from the Alexandria database"}, "values": {"log_moment_slope_with_log_volume": 1.38, "hydrostatic_bulk_modulus_GPa": 114}, "ground_state": {"method": "r²SCAN", "program": "dft", "energy_above_hull_meV_per_atom": 44, "magnetic_order": "antiferromagnetic"}, "notes_on_the_results": {"notes": ["With 2% less and more volume (steps of 0.02 in ln V), and the shape and atoms relaxed, in the same magnetic order, the pressure changes by +2.37 and −2.20 GPa, which is a bulk modulus of 114 GPa. Each 1% of volume changes a by 0.34%, b by 0.28% and c by 0.39%.", "The integral of the spin density's size, which is 1.32 μB per atom, changes by −2.85% when squeezed and by +2.68% when stretched, so d ln m/d ln V is 1.38.", "The remaining notes are on the crystal's structure and ground state.", "Against the structure on which the magnetic orders were first compared, the lowest one's relaxation strains the crystal by up to 3.6%."]}, "run_times": {"this_property": ["r²SCAN relaxation in a fixed cell, 6 runs (12 atoms, 392 k-points, spin-polarised): from 29 s (1 step) to 61 s (2 steps) on 16 vCPUs (AMD EPYC), summing to 3.7 min."]}}